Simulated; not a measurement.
{"formula": "Ba5P5I3", "space_group": "C2/m", "property": "surface energy and work function", "of": {"face": "(0 0 1)", "termination": "I, with Ba at 0.18 Å, P at 0.88 Å and P at 2.28 Å beneath it as cut"}, "method": {"name": "r²SCAN+rVV10 on a slab", "program": "dft", "known_error": "In our r²SCAN tests, work functions were 0.2 eV too low on average and up to 0.7 (37 faces of 16 crystals), and five elements' mean surface energies within 21% of measurement; compounds' are untested."}, "notes": ["The surface stress is rough: in our test on one face of a metal, it went from 0.8 to 1.9 N/m with the mesh and the thickness.", "The cut isn't flat, but goes round some atoms.", "The cut breaks 10.3 Ba–I (3.53 to 3.86 Å) and 2.1 Ba–P (3.14 Å) bonds per nm², for the two new faces together.", "The slab is bare and stoichiometric. A learned potential (PET-OMat) chose its cut and starting positions, from which r²SCAN+rVV10 relaxed it, with its middle held. A reconstruction may have been missed, and no other thickness was tried.", "The values leave out spin–orbit coupling."], "values": {"surface_energy_J_per_m2": 0.42, "work_function_eV": 3.57, "tensile_surface_stress_averaged_over_directions_N_per_m": 0.0, "outer_atoms_move_out_from_slab_middle_A": {"I": 0.14}}, "structure": {"cell": {"a": 42.621, "b": 4.548, "c": 9.428, "beta": 92.5}, "sites": [["Ba", "4i", 0.0413, 0, 0.3492], ["Ba", "4i", 0.0594, 0, 0.794], ["Ba", "4i", 0.2604, 0, 0.2243], ["Ba", "4i", 0.3422, 0, 0.9506], ["Ba", "4i", 0.3612, 0, 0.4155], ["P", "4i", 0.1303, 0, 0.8262], ["P", "4i", 0.1797, 0, 0.7835], ["P", "4i", 0.2093, 0, 0.9746], ["P", "4i", 0.436, 0, 0.4415], ["P", "4i", 0.4854, 0, 0.3959], ["I", "4i", 0.1245, 0, 0.2979], ["I", "4i", 0.29, 0, 0.605], ["I", "4i", 0.4494, 0, 0.932]], "relaxed_in": "r²SCAN+rVV10", "starting_structure": "a measured one from the Crystallography Open Database", "slab": {"atoms": 52, "thickness_A": 18.8, "surface_cell": {"a": 4.55, "b": 21.43, "gamma": 83.9}}}, "ground_state": {"method": "r²SCAN+rVV10", "program": "dft", "energy_above_hull_meV_per_atom": 0, "magnetic_order": "none"}, "run_times": {"this_property": ["The learned potential PET-OMat, first guess at the structure, which DFT may not use (26 atoms): 14 s on 4 vCPUs (Intel Xeon).", "The learned potential PET-OMat, screening and relaxations of candidate slabs, 4 runs: from 70 s (at most 112 atoms, 1 face) to 6.3 min (at most 112 atoms, 13 faces) on 16 vCPUs, summing to 12 min.", "r²SCAN+rVV10 relaxation in a fixed cell, 3 runs (cell with vacuum, 5 steps): from 55 s (26 atoms, 32 k-points) to 1.9 min (52 atoms, 16 k-points) on 16 vCPUs (AMD EPYC), summing to 4.4 min.", "r²SCAN+rVV10 single point, 6 runs: from 66 s (26 atoms, 72 k-points, cell with vacuum) to 3.0 min (26 atoms, 288 k-points) on 16 vCPUs, summing to 12 min.", "Together these used 7.5 vCPU-hours.", "These runs were for 3 cuts of its faces together."]}}